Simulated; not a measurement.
{"material": "Pm-3m SrHg(111) on I4/mcm Ta₅Si₃(101)", "family": "joints between two conductors", "design": {"substrate": "Ta5Si3", "film": "SrHg", "fit": 1}, "method": "One abrupt interface between two stoichiometric slabs in vacuum, at 0 K, with the film strained to the substrate. Indices are on the axes of each space group's standard setting. Each crystal was relaxed beforehand in r²SCAN+rVV10 in VASP. The learned potential PET-MAD ranked its faces and endings, and with D3 chose the arrangement, and but for magnetic metals and some other magnets set the film's thinning and inner displacements and each slab's far face, which DFT holds as they are. r²SCAN+rVV10 in our DFT code (PAW, 480 eV, dipole correction) relaxed up to 6 Å on each side of the interface, and the same atoms of each slab alone, for up to three pairs of endings. The values are those of the pair with the highest work of separation less the cost of its two cuts, which is the potential's less what the bare slabs gain in DFT.", "check_against_measurements": {"summary": "The works were compared with published values for 30 pairs. The 6 pairs of solid elements, whose values rest on estimated surface energies, were 0.27 J/m² off (root mean square), but the 24 of a metal on a carbide, nitride or boride, mostly measured as liquid drops and then raised by 28% (the median by which the solid metals' calculated surface energies exceed their liquids' measured surface tensions), were 1.3 J/m² too high on average, and their differences hardly beat predicting none (1.15 against 1.26 J/m²). The work functions of 41 faces, nearly all of elements, were 0.31 eV off, and 0.11 eV too low on average. Works between other compounds, and the distance, are unchecked. About a fifth of the library was added after this comparison: most of its magnets, ordered alloys and semimetals, every crystal of over 24 atoms, and those with Pr, Nd or a noble gas.", "properties": {"work of separation": {"bar": "missed, with an error in a change of 1.18 J/m², against a bar of 0.45 and 1.44 for predicting no change", "least_change_taken_as_resolved": "1.45 J/m²"}, "contact potential": {"bar": "missed, with an error in a change of 0.41 eV, against a bar of 0.30 and 0.82 for predicting no change", "least_change_taken_as_resolved": "0.45 eV"}}}, "warnings": ["Nothing tests how far the two crystals would react in time, or whether this interface could be grown. Other faces, endings or oxygen contents can give very different values."], "caution": "Some of these results are doubtful; see the notes after them.", "substrate": {"formula": "Ta5Si3", "space_group": "I4/mcm", "lattice_lengths_A": [9.935, 9.935, 5.081], "face": "(101)", "cells_in_the_ending": 1, "outer_planes_before_relaxing": "Ta, TaSi at 0.5 Å, Ta₂Si at 0.8 Å, Si at 1.2 Å", "on_the_relaxed_bare_face": "each element's outermost atom lies at a depth of 0.0 Å for Ta and 0.3 Å for Si", "bare_work_function_eV": 4.23}, "film": {"formula": "SrHg", "space_group": "Pm-3m", "lattice_lengths_A": [3.949, 3.949, 3.949], "face": "(111)", "cells_in_the_ending": 1, "outer_planes_before_relaxing": "Hg, Sr at 1.1 Å, Hg at 2.3 Å", "on_the_relaxed_bare_face": "each element's outermost atom lies at a depth of 0.0 Å for Hg and 0.6 Å for Sr", "note": "The lattice lengths are the unstrained crystal's, and the bare levels the strained film's.", "bare_work_function_eV": 2.99}, "fit": "4 cells of SrHg(111) on 2 of Ta₅Si₃(101), with [1-21] along [010], in 110.9 Å² and 144 atoms; the film is strained by +2.7% and −0.1% in the plane and −0.5% along its normal", "values": {"work_of_separation_J_per_m2": 2.07, "shortest_distance_across_A": 2.76, "contact_potential_eV": -1.24}, "standard_errors": {}, "definitions": {"work_of_separation_J_per_m2": "The energy to part the interface into two relaxed slabs, with the film still strained.", "shortest_distance_across_A": "The shortest distance between an atom of the substrate and one of the film.", "contact_potential_eV": "The film's work function less the substrate's, on the bare faces that join."}, "search": ["the learned potential PET-MAD, with D3's dispersion, relaxed 96 placings of 6 pairs of endings, and has a work of separation of 2.20 J/m² for this one", "Ta₅Si₃ ends, before relaxing and in one cell of its face, in Ta, TaSi at 0.5 Å, Ta₂Si at 0.8 Å, Si at 1.2 Å", "SrHg ends, before relaxing and in one cell of its face, in Hg, Sr at 1.1 Å, Hg at 2.3 Å"], "other_endings": ["in the same DFT with Ta₅Si₃ ending in Ta, Ta at 0.7 Å, TaSi at 1.2 Å, Ta₂Si at 1.5 Å, which ranks 0.12 J/m² behind: contact potential −0.93 eV and work of separation 2.15 J/m², with a bare work function of 3.92 eV for Ta₅Si₃ and Hg–Si nearest across (its joined cell's furthest atom, of Hg, moved 1.22 Å; less sure, for a rearranged joined cell)", "in the same DFT with SrHg ending in Sr, Hg at 1.1 Å, Sr at 2.3 Å, which ranks 0.23 J/m² behind: contact potential −1.66 eV and work of separation 1.85 J/m², with a bare work function of 2.56 eV for SrHg and Hg–Ta nearest across (its joined cell's furthest atom, of Hg, moved 3.08 Å; less sure, for a rearranged joined cell)"], "bonding": "shortest distance across 2.76 Å (Hg–Ta, the film's atom first); contacts within 1.17 times their covalent radii and 0.7 Å of both atoms' shortest: Hg–Ta 9.9 per nm² at 2.76–3.42 Å, Sr–Si 8.1 per nm² at 3.08–3.47 Å, Sr–Ta 7.2 per nm² at 3.37–3.82 Å", "structure": {"cell_A": [[-6.606, 7.42, 0.0], [-8.334, -7.42, 0.0], [0.0, 0.0, 40.32]], "symbols": "Ta Si Ta Ta Si Ta Si Ta Ta Si Ta Ta Si Ta Si Ta Ta Si Ta Ta Si Ta Si Ta Ta Si Ta Ta Si Ta Si Ta Ta Si Ta Ta Si Ta Si Ta Ta Si Ta Ta Si Ta Si Ta Ta Si Ta Ta Si Ta Si Ta Ta Si Ta Ta Si Ta Si Ta Ta Si Ta Ta Si Ta Si Ta Ta Si Ta Ta Si Ta Si Ta Ta Si Ta Ta Si Ta Si Ta Ta Si Ta Ta Si Ta Si Ta Sr Hg Sr Hg Sr Hg Sr Hg Sr Hg Sr Hg Sr Hg Sr Hg Sr Hg Sr Hg Sr Hg Sr Hg Sr Hg Sr Hg Sr Hg Sr Hg Sr Hg Sr Hg Sr Hg Sr Hg Sr Hg Sr Hg Sr Hg Sr Hg", "substrate_atoms": 96, "positions_from_the_learned_potential_A": [[-8.75, -3.99, 7.13], [-4.36, 0.55, 7.35], [-9.68, -1.09, 7.6], [-6.95, 0.72, 7.41], [-11.17, -3.26, 7.39], [-5.19, 3.02, 7.88], [-6.35, 5.42, 7.69], [-2.24, 1.71, 8.37], [-12.43, -1.54, 8.93], [-8.2, -5.15, 9.48], [-9.55, -2.9, 9.66], [-7.74, -0.29, 9.71], [-3.57, 3.44, 9.83], [-4.97, 1.17, 10.01], [-10.36, -0.42, 10.21], [-5.96, 4.24, 10.57], [-2.06, 1.86, 11.3], [-13.47, -0.89, 11.64], [-11.39, -2.49, 11.92], [-8.61, -1.02, 12.05], [-4.45, 2.69, 12.05], [-6.83, 1.57, 12.19], [-9.05, -3.6, 12.43], [-3.92, 0.23, 12.84], [-5.84, 4.38, 13.52], [-1.58, 0.8, 13.93], [-2.93, 3.04, 14.18], [-9.5, -1.79, 14.32], [-5.32, 1.92, 14.29], [-14.16, -0.32, 14.43], [-12.1, -1.92, 14.72], [-8.56, -4.67, 15.06], [-3.8, 0.36, 15.78], [-6.88, 5.02, 16.2], [-4.77, 3.43, 16.36], [-10.36, -2.57, 16.62], [-6.18, 1.18, 16.53], [-1.08, 0.06, 16.68], [-2.44, 2.31, 16.94], [-13.12, -1.23, 17.38], [-8.4, -4.51, 17.96], [-10.75, -0.7, 18.35], [-4.6, 1.58, 18.54], [-11.08, -3.48, 18.98], [-6.96, 0.5, 19.01], [-8.37, -1.74, 18.8], [-5.39, 4.12, 18.9], [-1.96, 1.14, 19.38], [-7.88, 3.43, 7.13], [-11.83, 0.55, 7.35], [-2.21, -1.09, 7.6], [-7.81, -6.7, 7.41], [-3.7, -3.26, 7.39], [-6.05, -4.4, 7.88], [-7.21, -2.0, 7.69], [-9.71, 1.71, 8.37], [-4.96, -1.54, 8.93], [-7.34, 2.27, 9.48], [-8.69, 4.52, 9.66], [-6.87, 7.13, 9.71], [-11.04, 3.44, 9.83], [-12.44, 1.17, 10.01], [-2.89, -0.42, 10.21], [-6.82, -3.18, 10.57], [-9.53, 1.86, 11.3], [-6.0, -0.89, 11.64], [-3.92, -2.49, 11.92], [-1.14, -1.02, 12.05], [-5.31, -4.73, 12.05], [-7.69, -5.85, 12.19], [-8.18, 3.82, 12.43], [-11.39, 0.23, 12.84], [-6.7, -3.04, 13.52], [-9.05, 0.8, 13.93], [-10.4, 3.04, 14.18], [-2.03, -1.8, 14.33], [-6.18, -5.5, 14.29], [-6.69, -0.32, 14.43], [-4.63, -1.92, 14.73], [-7.7, 2.75, 15.08], [-11.26, 0.37, 15.76], [-7.73, -2.39, 16.16], [-5.64, -3.99, 16.38], [-9.5, 4.82, 16.63], [-7.06, -6.23, 16.51], [-8.53, 0.08, 16.68], [-9.93, 2.28, 16.99], [-5.68, -1.25, 17.43], [-7.55, 2.89, 17.99], [-3.32, -0.75, 18.35], [-12.09, 1.56, 18.54], [-10.23, 3.91, 19.03], [-7.87, -6.93, 18.9], [-7.59, 5.65, 18.88], [-6.26, -3.32, 19.02], [-9.41, 1.18, 19.5], [-2.01, 0.0, 33.19], [-6.41, 4.95, 32.07], [-9.6, 4.34, 30.89], [-2.01, 0.01, 29.83], [-6.42, 4.96, 28.66], [-9.62, 4.35, 27.53], [-2.03, 0.02, 26.4], [-6.36, 4.99, 24.91], [-9.49, 4.36, 23.96], [-1.9, 0.84, 23.13], [-6.92, 2.93, 21.3], [-11.7, 2.38, 21.25], [-6.17, -3.71, 33.19], [-10.58, 1.24, 32.07], [-13.77, 0.63, 30.89], [-6.18, -3.7, 29.83], [-10.59, 1.25, 28.66], [-13.78, 0.64, 27.53], [-6.19, -3.69, 26.4], [-10.53, 1.35, 25.33], [-13.62, 0.73, 24.18], [-6.05, -3.31, 23.28], [-12.82, -1.05, 20.94], [-7.76, 6.1, 21.63], [-7.39, 1.86, 33.19], [-5.19, -0.62, 32.07], [-8.38, -1.23, 30.89], [-7.4, 1.87, 29.83], [-5.2, -0.6, 28.66], [-8.4, -1.21, 27.53], [-7.41, 1.88, 26.4], [-5.15, -0.8, 25.09], [-8.35, -1.18, 24.18], [-9.39, 1.34, 22.55], [-4.95, -0.83, 21.08], [-9.62, -1.34, 21.23], [-11.56, -1.85, 33.19], [-9.36, -4.33, 32.07], [-4.21, 2.48, 30.89], [-11.57, -1.84, 29.83], [-9.37, -4.31, 28.66], [-4.23, 2.5, 27.53], [-11.58, -1.83, 26.4], [-9.36, -4.31, 25.1], [-4.41, 2.32, 24.36], [-11.23, -2.6, 23.25], [-8.38, -4.38, 21.34], [-3.63, 2.52, 21.31]], "relaxed_positions_A": [[-8.75, -3.99, 7.13], [-4.36, 0.55, 7.35], [-9.68, -1.09, 7.6], [-6.95, 0.72, 7.41], [-11.17, -3.26, 7.39], [-5.19, 3.02, 7.88], [-6.35, 5.42, 7.69], [-2.24, 1.71, 8.37], [-12.43, -1.54, 8.93], [-8.2, -5.15, 9.48], [-9.55, -2.9, 9.66], [-7.74, -0.29, 9.71], [-3.57, 3.44, 9.83], [-4.97, 1.17, 10.01], [-10.36, -0.42, 10.21], [-5.96, 4.24, 10.57], [-2.06, 1.86, 11.3], [-13.47, -0.89, 11.64], [-11.39, -2.49, 11.92], [-8.61, -1.02, 12.05], [-4.45, 2.69, 12.05], [-6.83, 1.57, 12.19], [-9.05, -3.6, 12.43], [-3.92, 0.23, 12.84], [-5.84, 4.38, 13.52], [-1.58, 0.8, 13.93], [-2.93, 3.04, 14.18], [-9.49, -1.8, 14.33], [-5.31, 1.91, 14.31], [-14.16, -0.32, 14.44], [-12.09, -1.92, 14.73], [-8.56, -4.67, 15.08], [-3.8, 0.36, 15.79], [-6.87, 5.02, 16.2], [-4.76, 3.42, 16.39], [-10.35, -2.57, 16.66], [-6.19, 1.18, 16.56], [-1.06, 0.06, 16.69], [-2.42, 2.3, 16.94], [-13.11, -1.23, 17.38], [-8.4, -4.52, 17.98], [-10.75, -0.66, 18.34], [-4.61, 1.59, 18.56], [-11.1, -3.54, 19.03], [-6.99, 0.49, 18.98], [-8.41, -1.72, 18.82], [-5.39, 4.14, 18.91], [-1.95, 1.14, 19.4], [-7.88, 3.43, 7.13], [-11.83, 0.55, 7.35], [-2.21, -1.09, 7.6], [-7.81, -6.7, 7.41], [-3.7, -3.26, 7.39], [-6.05, -4.4, 7.88], [-7.21, -2.0, 7.69], [-9.71, 1.71, 8.37], [-4.96, -1.54, 8.93], [-7.34, 2.27, 9.48], [-8.69, 4.52, 9.66], [-6.87, 7.13, 9.71], [-11.04, 3.44, 9.83], [-12.44, 1.17, 10.01], [-2.89, -0.42, 10.21], [-6.82, -3.18, 10.57], [-9.53, 1.86, 11.3], [-6.0, -0.89, 11.64], [-3.92, -2.49, 11.92], [-1.14, -1.02, 12.05], [-5.31, -4.73, 12.05], [-7.69, -5.85, 12.19], [-8.18, 3.82, 12.43], [-11.39, 0.23, 12.84], [-6.7, -3.04, 13.52], [-9.05, 0.8, 13.93], [-10.4, 3.04, 14.18], [-2.02, -1.8, 14.34], [-6.18, -5.5, 14.31], [-6.69, -0.33, 14.45], [-4.62, -1.93, 14.74], [-7.69, 2.75, 15.09], [-11.27, 0.37, 15.77], [-7.73, -2.39, 16.17], [-5.62, -4.0, 16.42], [-9.5, 4.82, 16.67], [-7.06, -6.24, 16.54], [-8.53, 0.07, 16.69], [-9.92, 2.26, 17.0], [-5.66, -1.25, 17.42], [-7.55, 2.88, 17.99], [-3.32, -0.73, 18.37], [-12.1, 1.58, 18.56], [-10.25, 3.87, 19.06], [-7.88, -6.94, 18.9], [-7.59, 5.65, 18.88], [-6.27, -3.3, 19.02], [-9.41, 1.19, 19.56], [-1.96, 0.01, 33.27], [-6.36, 4.95, 32.15], [-9.55, 4.34, 30.97], [-1.97, 0.02, 29.9], [-6.38, 4.97, 28.74], [-9.57, 4.36, 27.61], [-1.98, 0.03, 26.48], [-6.33, 4.96, 25.0], [-9.45, 4.38, 24.01], [-1.83, 0.85, 23.21], [-6.89, 2.96, 21.35], [-11.66, 2.4, 21.29], [-6.13, -3.7, 33.27], [-10.53, 1.24, 32.15], [-13.72, 0.63, 30.97], [-6.13, -3.69, 29.9], [-10.54, 1.26, 28.74], [-13.74, 0.65, 27.61], [-6.15, -3.68, 26.48], [-10.5, 1.39, 25.38], [-13.56, 0.74, 24.25], [-6.03, -3.33, 23.37], [-12.78, -1.02, 20.99], [-7.73, 6.12, 21.64], [-7.35, 1.86, 33.27], [-5.14, -0.61, 32.15], [-8.33, -1.22, 30.97], [-7.35, 1.87, 29.9], [-5.16, -0.6, 28.74], [-8.35, -1.21, 27.61], [-7.37, 1.88, 26.48], [-5.12, -0.76, 25.15], [-8.29, -1.17, 24.27], [-9.36, 1.34, 22.59], [-5.01, -0.87, 21.16], [-9.57, -1.33, 21.3], [-11.52, -1.85, 33.27], [-9.31, -4.32, 32.15], [-4.17, 2.49, 30.97], [-11.52, -1.84, 29.9], [-9.32, -4.31, 28.74], [-4.18, 2.5, 27.61], [-11.53, -1.83, 26.48], [-9.3, -4.34, 25.13], [-4.39, 2.31, 24.41], [-11.14, -2.66, 23.29], [-8.33, -4.37, 21.38], [-3.62, 2.42, 21.34]], "largest_force_eV_per_A": 0.052}, "notes_on_the_results": {"warnings": ["The joined cell has rearranged, moving an atom of Sr in SrHg by 3.3 Å, and another search could end elsewhere."]}, "run_times": ["structure search with the learned potential PET-MAD and D3 (144 atoms): 488 s on 16 vCPUs (AMD EPYC).", "r²SCAN+rVV10 relaxation of a slab in our DFT code, 5 runs (96 to 144 atoms): 148 to 457 s each on 16 vCPUs (AMD EPYC).", "r²SCAN+rVV10 single point of a slab in our DFT code, 3 runs (144 atoms): 205 to 250 s each on 60 vCPUs (AMD EPYC, Intel Xeon).", "r²SCAN+rVV10 single point of a slab in our DFT code, 4 runs (48 to 96 atoms): 32 to 207 s each on 16 vCPUs (AMD EPYC, Intel Xeon).", "r²SCAN+rVV10 relaxation of a slab in our DFT code (48 atoms): 79 s on 16 vCPUs (AMD EPYC).", "r²SCAN+rVV10 relaxation of a slab in our DFT code (48 atoms): 89 s on 16 vCPUs (AMD EPYC)."]}